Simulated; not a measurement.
{"formula": "Nb2RuB2", "space_group": "P4/mnc", "property": "relaxed structure and formation energy", "method": {"name": "r²SCAN", "program": "dft", "known_error": "On alloys and other crystals with few anions or none in our tests, it missed measured formation enthalpies by 0.05 eV per atom and volumes by 1.5% on average. Its competing phases and elements may have used one too. Put on one zero, their energies agreed within 0.13 meV per atom in nine of ten, but about one magnetic run in fifty ended in another state."}, "notes": ["A learned potential took the relaxation's first steps, and DFT finished it. No distortion of lower symmetry was looked for, except any that an order of spins or orbitals brings, so the crystal may be unstable against one.", "The hull is built from a list of measured and predicted phases of these elements, in the same method. Most of those were relaxed by a learned potential and then loosely by DFT, which in a few left the potential's cell as it was.", "In our tests the cohesive energies of 22 transition metals missed by 0.4 eV per atom on average, and a compound carries its elements' errors in proportion.", "The states at the Fermi level are averaged over about 0.1 eV.", "The formation energy is relative to bcc Nb, hcp Ru and α-rhombohedral B.", "Our list of phases has no other structure of this formula, so none was compared."], "structure": {"cell": {"a": 5.899, "c": 6.811}, "sites": [["Nb", "8h", 0.1667, 0.313, 0], ["Ru", "4e", 0, 0, 0.2792], ["B", "8g", 0.1122, 0.6122, 0.25]], "relaxed_in": "r²SCAN", "before_relaxation": {"source": "a calculated one from the Open Quantum Materials Database", "space_group": "P4/mnc", "cell": {"a": 5.931, "c": 6.831}, "sites": [["Nb", "8h", 0.1667, 0.3128, 0], ["Ru", "4e", 0, 0, 0.2789], ["B", "8g", 0.1117, 0.6117, 0.25]]}}, "values": {"formation_energy_eV_per_atom": -0.689, "energy_above_hull_meV_per_atom": 33, "cohesive_energy_eV_per_atom": 7.0, "band_gap_eV": 0.0, "states_at_fermi_level_per_eV_per_atom": 0.54, "unenhanced_sommerfeld_coefficient_mJ_per_K2_per_mol_of_atoms": 1.28, "density_g_per_cm3": 8.64, "volume_Å3_per_atom": 11.85, "magnetic_order": "none", "dimensions_of_bonding": 3, "is_polar": false, "nearest_neighbours_Å": {"B–B": 1.87, "Ru–B": 2.39, "Nb–B": 2.41}, "neighbours": {"Nb": "6 B (2 at 2.41, 2 at 2.45 and 2 at 2.47 Å), 4 Ru (2 at 2.71 and 2 at 2.83 Å) and 7 Nb (3 at 2.96, 2 at 3.19 and 2 at 3.41 Å)", "Ru": "4 B at 2.39 Å, 8 Nb (4 at 2.71 and 4 at 2.83 Å) and 1 Ru at 3.01 Å", "B": "1 B at 1.87 Å, 2 Ru at 2.39 Å and 6 Nb (2 at 2.41, 2 at 2.45 and 2 at 2.47 Å)"}, "lowest_mixture_of_other_formulas": [{"formula": "NbB", "space_group": "Cmcm", "share_of_atoms": 0.436, "formation_energy_eV_per_atom": -0.851, "structure_is_from": "the Materials Project"}, {"formula": "Nb7Ru6B8", "space_group": "P6/m", "share_of_atoms": 0.382, "formation_energy_eV_per_atom": -0.673, "structure_is_from": "the Materials Project"}, {"formula": "Nb3Ru5B2", "space_group": "P4/mbm", "share_of_atoms": 0.182, "formation_energy_eV_per_atom": -0.517, "structure_is_from": "the Materials Project"}], "energy_above_that_mixture_meV_per_atom": 33}, "notes_on_the_results": {"notes": ["No lower state came from starting with parallel or opposed spins."]}, "run_times": {"relaxation_and_ground_state": ["r²SCAN single point, 7 runs (20 atoms): from 9 s (150 k-points, light settings) to 36 s (150 k-points, spin-polarised, light settings) on 4 vCPUs (AMD EPYC), summing to 2.8 min.", "r²SCAN single point, 4 runs: from 9 s (20 atoms, 360 k-points) to 26 s (40 atoms, 75 k-points, spin-polarised, light settings) on 16 vCPUs (AMD EPYC), summing to 70 s.", "r²SCAN relaxation (20 atoms, 192 k-points, 6 steps): 11 s on 16 vCPUs (AMD EPYC).", "r²SCAN single point with band energies (20 atoms, 192 k-points, bands at 100 k-points): 10 s on 16 vCPUs (AMD EPYC).", "Together these used 35 vCPU-minutes."]}}